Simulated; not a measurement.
{"formula": "YbCl2", "space_group": "Pbca", "property": "an error bar on a formation energy", "method": {"name": "BEEF-vdW's ensemble, starting from the crystal as relaxed in r²SCAN", "program": "VASP 6.6.1", "settings": {"compare": "elements"}, "run_in": "BEEF-vdW", "as_run": ["Energies in BEEF-vdW, by VASP. Each spread is one standard deviation over its ensemble of functionals, with the structures and densities held.", "The crystal was relaxed again in BEEF-vdW, without spin, as its ground state had no moments, and its volume grew by 8.8%."], "by_quantity": ["formation energy: BEEF-vdW, with its ensemble's spread"], "in_general": "The crystal, its elements and competing phases are relaxed in BEEF-vdW, which has an ensemble of variants (Wellendorff et al., 2012). All variants are GGAs with the same dispersion, so their spread misses shared errors. Of our 124 nonmagnetic compounds, 65% had a measured enthalpy within one spread. BEEF-vdW's formation enthalpies averaged 0.18 eV per atom too shallow for insulators, 0.12 for carbides, nitrides and borides, and about right for intermetallics. VASP gives the energies, their parts, forces and stresses, and ASE makes the ensemble's members from the parts. Our own scripts step the structures to their minima, take differences between phases, and work out the members' spread and shares."}, "notes": ["Energies in BEEF-vdW, by VASP. Each spread is one standard deviation over its ensemble of functionals, with the structures and densities held.", "It wasn't set against any competing phase."], "caution": "Some of these results are doubtful; see the notes after them.", "values": {"formation_energy_in_BEEF-vdW_in_eV_per_atom": "-2.433 (relaxed again to a volume 9% larger than its ground state's)", "spread_of_the_formation_energy_over_BEEF-vdW's_ensemble_in_eV_per_atom": "0.211 (relaxed again to a volume 9% larger than its ground state's)"}, "structure": {"cell": {"a": 6.647, "b": 13.002, "c": 6.896}, "sites": [["Yb", "8c", 0.23, 0.1115, 0.0465], ["Cl", "8c", 0.0028, 0.0303, 0.7357], ["Cl", "8c", 0.1479, 0.706, 0.3858]], "relaxed_in": "r²SCAN", "starting_structure": "a calculated one from the Materials Project"}, "notes_on_the_results": {"notes": ["The crystal was relaxed again in BEEF-vdW, without spin, as its ground state had no moments, and its volume grew by 8.8%.", "Formation energy: −2.433 eV per atom, with a spread of 0.211, from fcc Yb (space group Fm-3m) and Cl₂ molecules.", "In BEEF-vdW the crystal relaxed again to a volume 9% larger than its ground state's. So a difference from a value for the ground state's structure may be partly the structure's."], "on_the_method": {"uncertainty_of_the_calculation": {"formation energy": "0.21 eV per atom"}}}, "run_times": {"this_calculation": ["VASP, BEEF-vdW single point, 2 runs (24 atoms): 1.9 min (8 k-points, light settings) and 4.8 min (36 k-points) on 32 vCPUs (AMD EPYC).", "The learned potential PET-OMat, finite-difference Hessian to precondition DFT's relaxation (24 atoms): 9 s on 4 vCPUs (Intel Xeon).", "VASP, BEEF-vdW relaxation (24 atoms, 8 k-points, 8 steps): 16 min on 32 vCPUs (AMD EPYC).", "VASP, BEEF-vdW single point with its error ensemble (24 atoms, 36 k-points): 6.4 min on 32 vCPUs (AMD EPYC).", "VASP, BEEF-vdW single point with its error ensemble, 2 runs: 32 s (1 atom, 14×14×14 k-mesh) and 2.6 min (2 atoms, 1 k-point) on 16 vCPUs.", "Together these used 16 vCPU-hours."]}}